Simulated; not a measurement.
{"formula": "Cu6OF11", "space_group": "P1", "property": "a calculation that gave no result", "of": {"calculation": "a fit to the energies of spin orders", "settings": {"transition": "Curie"}}, "method": {"name": "a fit to the energies of spin orders, for the crystal as relaxed in r²SCAN", "program": "The DFT code for the ground state"}, "notes": ["The remaining notes are on the crystal's structure and ground state.", "r²SCAN can choose the wrong magnetic order, or give one to a crystal that really has none."], "caution": "The crystal's structure or ground state is in some doubt; see the notes after the results.", "structure": {"cell": {"a": 3.218, "b": 6.539, "c": 10.141, "alpha": 71.06, "beta": 84.96, "gamma": 84.87}, "sites": [["Cu", "1a", 0, 0, 0], ["Cu", "1a", 0.02, 0.3378, 0.329], ["Cu", "1a", 0.0201, 0.6614, 0.6825], ["Cu", "1a", 0.4889, 0.5051, 0.9881], ["Cu", "1a", 0.5131, 0.1687, 0.6657], ["Cu", "1a", 0.5297, 0.8339, 0.3385], ["O", "1a", 0.5074, 0.6123, 0.7985], ["F", "1a", 0.0341, 0.7054, 0.0031], ["F", "1a", 0.0576, 0.3751, 0.6683], ["F", "1a", 0.0697, 0.039, 0.3405], ["F", "1a", 0.4604, 0.0615, 0.864], ["F", "1a", 0.4696, 0.3986, 0.1882], ["F", "1a", 0.5162, 0.7308, 0.5372], ["F", "1a", 0.5484, 0.9385, 0.1396], ["F", "1a", 0.5635, 0.2774, 0.4672], ["F", "1a", 0.9469, 0.2978, 0.9908], ["F", "1a", 0.9736, 0.9658, 0.6632], ["F", "1a", 0.9863, 0.6307, 0.3294]], "relaxed_in": "r²SCAN", "starting_structure": "a calculated one from the Materials Project"}, "ground_state": {"method": "r²SCAN", "program": "dft", "energy_above_hull_meV_per_atom": 40, "magnetic_order": "ferrimagnetic", "kind_of_order_is_decided_in_this_method": false}, "notes_on_the_results": {"notes": ["The calculation in r²SCAN gave no ordering temperature. The couplings were to be fitted to the energies of collinear orders. 18 runs were made, in cells of up to 36 atoms, of which 8 are left out, for moments that changed their sizes or directions. The k-meshes have 72 to 108 points. That leaves too few to fix the couplings, so there are no values. Spins that turn over or change size with their order don't follow a Heisenberg model.", "The remaining notes are on the crystal's structure and ground state.", "The magnetic order is undecided, since the lowest states are too close to rank with confidence.", "Without a U, the gap in r²SCAN of a compound with moments on an open d shell can be several times too narrow."]}, "run_times": {"this_calculation": ["r²SCAN single point, 18 runs (spin-polarised): from 23 s (18 atoms, 108 k-points) to 82 s (36 atoms, 72 k-points) on 16 vCPUs (AMD EPYC), summing to 14 min."]}}